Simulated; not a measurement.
{"fragment": "MoOCl3", "formula": "MoOCl3", "face": "hexagonal MoSi₂(10-11)", "about": "Part of a network of reactions for the thermal atomic layer deposition of MoSi2 on itself. The slab was cut from the crystal at rev-vdW-DF2's lattice (a = 4.612, c = 6.600 Å), and is 6.8 Å thick, with its lowest 45% of atoms held and Si outermost. In rev-vdW-DF2 it had the lowest surface energy, by only 0.7%, of 24 endings of 6 low-index faces that aren't polar, each in its smallest cell, at chemical potentials midway between those of the film's equilibria with its two neighbouring solids. In rev-vdW-DF2's tests of this slab with Cl, CO and an adatom, a finer k-mesh than the energies' moved an energy of adsorption by up to 0.02 eV (1.5%), a wider cell (where the site was the same) by 0.02 eV (1.3%), and more held layers by 0.03 eV (2.0%), where the percentages are of those energies' mean size. The solid MoSi2 of a cycle's reactions is the usual form, against which this one's static energy is +0.028 eV an atom in rev-vdW-DF2. The film is taken to be this form of the crystal, though it may grow in another, or be amorphous.", "method": "Plane-wave PAW DFT. rev-vdW-DF2 made the structures and vibrations, from starts that learned potentials proposed, and r²SCAN+rVV10, optB88-vdW and RPBE are single points on those structures. optB88-vdW is close kin to rev-vdW-DF2, so their agreement shows little, and RPBE has no dispersion, so it binds large fragments too weakly. A star marks what is adsorbed. Each fragment is alone in its cell on a clean face, where a film that grows is crowded and rough. Energies are electronic, with no zero-point energy unless they say so. The slab is Mo18Si42, with its lowest 27 atoms held, in a cell of 1.07 nm² by 22.5 Å, with a dipole correction. Its k-mesh is 2×2 shifted for structures and 3×3 for energies, which are extrapolated from a Gaussian smearing of 0.2 eV. Each energy had a search for lower electronic states. rev-vdW-DF2's also tested for a magnet, and the other methods have spin only where it found one. Free molecules and solids were relaxed in rev-vdW-DF2 too, in cells and meshes of their own, and each method has one cutoff for them and the slab. Atoms count as bonded within 1.22 times the sum of their covalent radii plus 0.1 Å, and hollows of different stacking aren't told apart. Wavenumbers are with the slab held still, so by the reduced mass the stretch of a bond to one of its atoms is too low, by up to about half where that atom is much the lighter.", "search": "The learned potential PET-MAD relaxed 112 starts, which were made by bringing the free molecule down onto the face, and as that could put its centre on the slab, 72 more that were docked. It then tried 96 changes to the lowest. Another learned potential relaxed 144 more starts. DFT relaxed 5 of the proposed structures.", "known_errors": ["Against 9 binding energies of H, O and small molecules on Ru, Rh and Ir, derived from measurements, the mean absolute error was 0.33 eV (29% of the mean size) in rev-vdW-DF2, 0.49 (43%) in r²SCAN+rVV10, 0.33 (29%) in optB88-vdW and 0.29 (25%) in RPBE. In rev-vdW-DF2, all of them were too strong. RPBE's error is mostly that of NH₃ and two alkanes, which it binds too weakly or not at all. In rev-vdW-DF2, 7 differences between them of over 0.2 eV (0.61 on average) were 25% off, and 100% had the right sign. So rev-vdW-DF2 missed our pass mark (0.2 eV and 25%, with differences under 50% off and 85% right in sign). Trends between faces are barely tested. No measured case had a halogen, a precursor or a large ligand, or was on Mo or a compound.", "In all 26 whole reactions that were checked against tabulated enthalpies (of metal halides, carbonyls and RuO₄), all four methods put the way from the gaseous precursor to the film too far uphill, by a mean 1.6 to 1.9 eV a molecule (47% to 57% of the mean size). Their spread doesn't show this error, and how it's shared among the steps is unknown.", "A random 75 early fragments were searched again, about three times as hard and from another seed. In rev-vdW-DF2 that found a state over 0.1 eV lower (3% of a mean formation energy) in 6 of them, by at most 0.8 eV. The larger ones among them had had about 50 to 65 starts on PET-MAD, where later ones have 112."], "first_starts_that_became_something_else_on_PET-MAD": {"MoOCl2* + Cl*": 6, "MoOCl* + 2 Cl*": 1}, "adsorption_energy_eV": {"reaction": "MoOCl3(g) → MoOCl3*", "unpaired_electrons_in_the_gas": 1, "rev-vdW-DF2": -3.15, "r²SCAN+rVV10": -3.26, "optB88-vdW": -3.17, "RPBE": -1.33, "range": "1.93 eV, 71% of their mean size (0.11 eV without RPBE)", "signs": "agree"}, "formation_energy_eV": {"reaction": "Mo(solid) + 3 HCl(g) + H2O(g) → MoOCl3* + 2.5 H2(g)", "rev-vdW-DF2": -3.57, "r²SCAN+rVV10": -3.73, "optB88-vdW": -3.92, "RPBE": -1.98, "range": "1.94 eV, 59% of their mean size (0.35 eV without RPBE)", "signs": "agree"}, "desorption": {"about": "Whole, by detailed balance with an ideal gas, assuming that every collision sticks with no barrier, on 15 sites a nm². It may react sooner. The adsorbate's atoms vibrate harmonically on a rigid slab, with imaginary modes and those under 50 cm⁻¹ raised to that, which understates the entropy of what is loosely bound.", "°C": [200, 300, 400], "rev-vdW-DF2_zero_point_change_on_adsorbing_eV": 0.03, "free_energy_of_adsorption_at_10_Pa_eV": {"rev-vdW-DF2": [-1.6, -1.29, -0.99], "r²SCAN+rVV10": [-1.71, -1.4, -1.09], "optB88-vdW": [-1.62, -1.31, -1.0], "RPBE": [0.21, 0.53, 0.83]}, "log10_rate_constant_per_s": {"rev-vdW-DF2": [-13.3, -7.7, -3.7], "r²SCAN+rVV10": [-14.5, -8.6, -4.5], "optB88-vdW": [-13.5, -7.8, -3.9], "RPBE": [6.0, 8.3, 9.9], "range": [20.5, 16.9, 14.4], "range_without_RPBE": [1.2, 0.9, 0.8]}}, "in_rev-vdW-DF2": {"bonded": "Mo to 2 Mo and 3 Si; Cl to 1 Si (×2); O to 1 Mo and 1 Si", "bonds_to_the_slab_Å": {"Mo1–Si(s)": [2.44, 3.0, 3.1], "Mo1–Mo(s)": [2.68, 2.79], "Cl2–Si(s)": [2.21], "Cl3–Si(s)": [2.3], "O5–Si(s)": [1.72], "O5–Mo(s)": [2.12]}, "own_bonds_Å": {"Mo1–Cl2": 2.58, "Mo1–Cl3": 2.6, "Mo1–Cl4": 2.37, "Mo1–O5": 1.99}, "bader_charge_e": -1.97, "bader_charges_e": {"Mo1": 1.16, "Cl2": -0.64, "Cl3": -0.64, "Cl4": -0.51, "O5": -1.33}, "work_function_eV": {"clean": 5.07, "with_it": 5.46}, "d_band_centre_of_the_bonded_atoms_when_clean_eV": -0.19, "largest_move_of_a_slab_atom_Å": 0.51, "wavenumbers_cm-1": "55 67 93 99 129 149 157 185 199 240 266 304 337 412 648", "poses_and_their_eV_above_it_on_the_structures_mesh": [["Mo to 2 Mo and 3 Si; Cl to 1 Si (×2); O to 1 Mo and 1 Si", 0.0], ["Mo to 1 Mo and 3 Si; Cl to 1 Si (×2); O to 1 Mo and 1 Si", 0.08]], "structure_Å": "Mo1 0.00 0.00 0.83; Cl2 1.89 -1.09 2.19; Cl3 -1.34 -1.98 1.83; Cl4 0.16 1.53 2.63; O5 -1.81 0.74 0.46; Mo(s) 0.52 -1.10 -1.56; Mo(s) -0.87 1.78 -1.14; Si(s) 1.63 1.30 -0.44; Si(s) -1.63 -2.31 -0.43; Si(s) 2.60 -1.32 0.12; Si(s) -3.41 0.25 0.09"}, "doubts": ["Some of these results are doubtful; see the notes after them."], "notes_on_the_results": {"doubts": ["In DFT 2 of its 5 starts didn't stay whole, and the lowest of those became MoOCl2* + Cl*, so this minimum may be a high and short-lived one, whose energy is no guide to how strongly the face binds it."]}, "run_times": ["a search for a fragment's poses with the learned potential PET-MAD (65 atoms): 875 s on 16 vCPUs (Intel Xeon).", "relaxations with a learned potential, and not DFT (65 atoms): 25 s on one shared H100.", "rev-vdW-DF2 relaxation of a slab, 6 runs (60 to 65 atoms): 35 to 688 s each on 16 vCPUs (AMD EPYC, Intel Xeon).", "rev-vdW-DF2 single point on a slab, with a search for lower electronic states, 4 runs (60 to 65 atoms): 17 to 361 s each on 16 vCPUs (AMD EPYC, Intel Xeon).", "r²SCAN+rVV10 single point on a slab, with a search for lower electronic states, 2 runs (60 to 65 atoms): 61 to 104 s each on 16 vCPUs (AMD EPYC, Intel Xeon).", "optB88-vdW single point on a slab, with a search for lower electronic states, 2 runs (60 to 65 atoms): 39 to 101 s each on 16 vCPUs (AMD EPYC, Intel Xeon).", "RPBE single point on a slab, with a search for lower electronic states, 2 runs (60 to 65 atoms): 19 to 34 s each on 16 vCPUs (AMD EPYC, Intel Xeon).", "rev-vdW-DF2 force constants of an adsorbate by finite differences in the DFT code (65 atoms): 307 s on 16 vCPUs (AMD EPYC)."]}